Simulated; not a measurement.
{"formula": "KCuThS3", "space_group": "Cmcm", "property": "large polarons", "method": {"name": "r²SCAN, by Fröhlich's model and Feynman's solution of it, from the band masses, the Born charges and the vibrations at Γ", "program": "dft", "known_error": "In our tests on six simple semiconductors and halides, the electrons' coupling lay within 20% of the value that follows from measurements in five (listed by Devreese, arXiv:cond-mat/0004497) and was half of it in CuCl (whose measured phonon we took from memory), and holes, edges of d or f bands and compounds of Pb, Bi or Po weren't tested."}, "notes": ["Spin–orbit coupling is left out. Where an edge is made of the levels of Th, other than s levels, it can change that carrier's mass severalfold, and the other values change with the mass.", "Masses are in electron masses, at the polar phonons' energy from each band edge, and α is the Fröhlich coupling. The model leaves out short-range forces, which can trap a carrier whatever its α.", "Here k is in the reciprocal vectors of the cell that is given.", "The remaining notes are on the crystal's structure and ground state.", "r²SCAN puts Cu's and Ag's filled d levels too high, so such a compound's gap is typically 0.6 to 1.1 eV too narrow, and can close."], "values": {"electron_frohlich_coupling": 2.4, "electron_polaron_binding_meV": 76, "electron_polaron_mass_m_e": 1.8, "hole_frohlich_coupling": 3.29, "hole_polaron_binding_meV": 102, "hole_polaron_mass_m_e": null, "mean_longitudinal_polar_phonon_meV": 31}, "structure": {"cell": {"a": 4.085, "b": 13.931, "c": 10.594}, "sites": [["K", "4c", 0, 0.256, 0.25], ["Cu", "4c", 0, 0.5314, 0.25], ["Th", "4a", 0, 0, 0], ["S", "4c", 0, 0.936, 0.25], ["S", "8f", 0, 0.3747, 0.5701]], "relaxed_in": "r²SCAN", "starting_structure": "a measured one from the Crystallography Open Database"}, "ground_state": {"method": "r²SCAN", "program": "dft", "energy_above_hull_meV_per_atom": 0, "magnetic_order": "none"}, "notes_on_the_results": {"notes": ["ε∞ is 5.15 and ε₀ is 11.5, and 1/ε∞ − 1/ε₀, as a mean over directions, is 0.106. The longitudinal polar modes that screen most lie between 16 and 40 meV.", "Electrons, at the zone-boundary point k = (0, 1, 0): the conductivity mass is 1.1, and α uses ⟨√m⟩² = 1.1. Summed over the polar modes, α is 2.40, and with a mean phonon of 31 meV the length √(ħ/2mω) is 10.7 Å. The polaron is bound by 75.8 meV, and its mass is 1.8.", "Holes, at Γ: the conductivity mass is 1.5, and α uses ⟨√m⟩² = 1.9. Summed over the polar modes, α is 3.29, and with a mean phonon of 30 meV the length √(ħ/2mω) is 8.2 Å. The polaron is bound by 102 meV, and its mass is 4.5. With the band's anisotropy, the coupling adds to the polaron's mass, to first order, as α = 4.93 would in a round band. By direction and band, the masses run from about 0.45 to 27 or more, so one mass stands for them only roughly. The band is no ellipsoid, and by a rough estimate its warping could change the polaron's mass by over a fifth. So the polaron's mass counts as no value. At the zone-boundary point k = (0, 1, 0) the valence bands are within 0.03 eV of this edge, which a parabola with that conductivity mass wouldn't be, so the holes' values are rough.", "Each band within 0.12 eV of an edge is calculated out to 0.4 Å⁻¹ from it, and interpolated smoothly between the calculated directions. The conductivity mass is from the carriers' mean squared speed in those bands, by Boltzmann's weights. Their kT is set to two fifths of the phonons' energy, so that a parabolic band's current would be carried at that energy.", "For the coupling and the range of masses, a band is taken as a parabola in each direction, which understates α and the polaron's mass where it flattens further out. Where it doesn't reach the phonons' energy, the parabola is fitted where it comes nearest to that, and is rough. In the coupling, a split-off band counts by its Boltzmann factor at 300 K, or is left out if it's over 0.04 eV away and flat in some direction. A polaron's mass is the conductivity mass times the factor that Feynman's whole solution gives for the ellipsoid that best fits its band."]}, "run_times": {"this_property": ["r²SCAN DFPT Γ-point phonons, permittivity and Born charges with their ground state (12 atoms, 81 k-points, further k-points of its own for the field's response): 61 s on 16 vCPUs (AMD EPYC).", "r²SCAN single point with band energies, 2 runs (12 atoms, 48 k-points, bands at 56 k-points): 7 s each on 16 vCPUs (AMD EPYC).", "r²SCAN single point with band energies (12 atoms, 48 k-points, bands at 169 k-points): 47 s on 4 vCPUs (Intel Xeon).", "Together these used 23 vCPU-minutes."]}}